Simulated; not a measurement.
{"formula": "LaScNi2Sn2", "space_group": "P-3m1", "property": "optical response and colour of a metal", "method": {"name": "r²SCAN", "program": "dft", "known_error": "In our tests on 21 metals, its reflectance near 633 nm missed the measured one by 4 percentage points in the median, but by 19 to 28 in copper, TiN and AuAl₂, and in an earlier test by 38 in VN."}, "notes": ["The spectrum is that of independent particles, without local fields or spin–orbit coupling. The free electrons' damping isn't calculated, but taken as 0.1 eV. The transitions between bands are smeared by 0.1 eV, and their lifetimes, which would smooth peaks and dips, are left out.", "A reflectance is a flat surface's at normal incidence, and the colour is that of its mirror reflection in daylight. They and ε are means over polarisations. The film is free-standing and has that mean ε, and the sunlight is AM1.5G. The sphere is far smaller than the wavelength, and a value for a range is a mean over photon energy. The dip is the lowest clear local minimum from 390 to 750 nm, and its place is only rough.", "r²SCAN misplaces the f levels of La, so the transitions from or to them are unreliable.", "The lowest plasmon is taken as the first energy at which ε₁ rises through zero with an ε₂ under 2, or under 5 if that zero is sharp. The strongest peak of energy loss can lie far higher. Over 8 eV ε₁ often grazes zero, so the plasmon can be many eV wide, and another zero could have counted. Its energy hasn't been tested against measurement."], "structure": {"cell": {"a": 4.443, "c": 7.35}, "sites": [["La", "1a", 0, 0, 0], ["Sc", "1b", 0, 0, 0.5], ["Ni", "2d", "1/3", "2/3", 0.3324], ["Sn", "2d", "1/3", "2/3", 0.7101]], "relaxed_in": "r²SCAN", "starting_structure": "a guess, made by putting other elements into another crystal's structure, and relaxing or resizing it with learned potentials"}, "values": {"unscreened_plasma_energy_of_free_electrons_eV": 3.63, "least_unscreened_plasma_energy_over_polarisations_eV": 3.39, "polarisation_of_plasmon_and_onset": "none, as they are those of the mean ε", "lowest_plasmon_eV": 13.55, "interband_onset_eV": null, "reflectance_percent": {"450 nm": 44, "550 nm": 42, "633 nm": 41, "650 nm": 41}, "permittivity_at_633_nm": {"ε1": 4.8, "ε2": 12}, "dip_in_reflectance": {"wavelength_nm": 630, "reflectance_percent": 41}, "interband_ε2": {"0.5 eV": 25, "0.75 eV": 26, "1 eV": 19, "1.25 eV": 13, "1.5 eV": 18, "2 eV": 12, "3 eV": 11, "5 eV": 8.9}, "colour_CIELAB": {"L*": 71, "a*": -1, "b*": -2, "C*": 2}, "sunlight_absorbed_by_an_opaque_piece_percent": 52, "daylight_through_a_10_nm_film_percent": 32, "width_of_hyperbolic_range_eV": 0.0, "absorption_of_a_small_sphere_in_water_um2_per_um3": {"400 to 700 nm": 16, "700 to 1350 nm": 7.4}, "mean_interband_ε2_from_800_to_2500_nm": 20}, "ground_state": {"method": "r²SCAN", "program": "dft", "energy_above_hull_meV_per_atom": 0, "magnetic_order": "none"}, "notes_on_the_results": {"notes": ["The free electrons' plasma energy is 3.63 eV (3.7 across c and 3.4 along c). The mean ε₁ first rises through zero at 1.15 eV, but with an ε₂ of 14 that is too damped to count as a plasmon. The lowest zero that is sharp, or has little loss, is the plasmon at 13.55 eV.", "Up to 8 eV, the mean ε₂ of the transitions between bands has local peaks of 26 at 0.7 eV and 18 at 1.5 eV. It is already over 1 at 0.3 eV, the lowest energy that is looked at, so no onset is given. A clear window, in which it stays under 1 just above the plasmon, is looked for only where the plasmon lies under 5 eV.", "Between 0.5 and 5 eV, a small sphere of it in water absorbs with its most prominent peak at 1.16 eV, where its cross-section for each volume is 8.5 μm² per μm³ and ε is 0.76 + 12i for the polarisation that absorbs most. By 5 eV that cross-section has risen further, to 58. The sphere's plasmon needs ε₁ near −3.5 and a small ε₂.", "From 4.08 eV to 4.82 eV, ε₁ is negative for one polarisation and positive for another, and that is the widest of several such stretches. But to count as hyperbolic it has to be larger in size than ε₂ in both, and no such range is 0.05 eV wide. Within that stretch it comes nearest at 4.45 eV, where ε is 2.1 + 11i across c and −1.9 + 11i along c."]}, "run_times": {"this_property": ["r²SCAN single point with independent-particle optics (6 atoms, 576 k-points, 108 bands, k·p interpolation between the k-points): 74 s on 4 vCPUs (AMD EPYC)."]}}